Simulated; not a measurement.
{"formula": "LaMgCo", "space_group": "Cmcm", "property": "orbital make-up of the electronic states", "method": {"name": "r²SCAN, with Löwdin's projections of the states", "program": "our DFT code", "known_error": "In our tests on 61 crystals, our DFT code and VASP agreed within 0.05 eV on a centre and 1 point on a share nine times in ten, but another choice of orbitals often changes a share by 10 to 60% of itself, and typically moves a centre by 0.1 eV, or by 0.3 for an early metal's d and 0.7 for a metal's p."}, "notes": ["Our DFT code projects the states on free atoms' orbitals, made orthogonal by Löwdin's method, and our own script averages over energy, so counts and shares are approximate.", "A shell's centre is the mean energy of the middle 80% of its filled states, over all its element's atoms, and its marks are the means around their 10% and 90% points. Its count includes its share of the bonds, so a formally empty shell has one too.", "Energies are from the Fermi level, and states are counted down to −12 eV, or −17 for La 5d. A shell may have gaps between its marks, so its centre is a mean and needn't be a level. Weight in a distant band can pull a mark far out, and the centre too.", "Densities of states are of both spins, and are converged to about 5%, except beside narrow peaks and in dips. Those at the Fermi level are averaged over about 0.1 eV, so beside a steep edge they take in its tail.", "The rest of the states lies in shells that aren't named, such as most elements' outer s, or in no orbital, as between the atoms. Most metals' empty p shells aren't projected on, so their neighbours' counts and shares take in part of that weight.", "The d shell of La is wide enough to take in part of the neighbours' states, so its weight in the filled states and at the Fermi level can be too high.", "The f shell of La is empty in the free atom, so its count is mixed in from other states, and its weight in the filled states and at the Fermi level depends much on the projection.", "The remaining notes are on the crystal's structure and ground state.", "r²SCAN puts the magnetic metals Cr, Fe and Co too low in energy beside many of their compounds, so one that has been made can seem unstable, most of all where that element is among its competing phases.", "r²SCAN can give a metal moments that are too large, or that the real one lacks, and can choose the wrong order."], "structure": {"cell": {"a": 4.186, "b": 17.817, "c": 3.924}, "sites": [["La", "4c", 0, 0.0928, 0.25], ["Mg", "4c", 0, 0.2942, 0.25], ["Co", "4c", 0, 0.4686, 0.25]], "relaxed_in": "r²SCAN", "starting_structure": "a calculated one from the Alexandria database"}, "values": {"filled_shells": {"La 5d": {"electrons_per_atom": 2.6, "centre_eV": -1.85, "lower_mark_eV": -3.8, "upper_mark_eV": -0.4}, "La 4f": {"electrons_per_atom": 0.2, "centre_eV": -1.29, "lower_mark_eV": -3.0, "upper_mark_eV": -0.3}, "Co 3d": {"electrons_per_atom": 7.8, "centre_eV": -2.18, "lower_mark_eV": -3.7, "upper_mark_eV": -0.8}}, "states_at_the_fermi_level_per_eV_per_atom": 0.43, "mean_states_per_eV_per_atom_in_ranges_from_the_fermi_level": {"−1.5 to 0 eV": 0.88, "−0.3 to 0 eV": 0.42, "0 to 0.3 eV": 0.61, "0 to 1.5 eV": 1.02}, "shares_at_the_fermi_level_percent": {"La 5d": 37, "Co 3d": 22, "La 4f": 4, "the rest": 36}, "states_at_the_fermi_level_per_eV_per_atom_of_its_element": {"La 5d": 0.48, "La 4f": 0.058, "Co 3d": 0.29}}, "ground_state": {"method": "r²SCAN", "program": "our DFT code", "energy_above_hull_meV_per_atom": 77, "magnetic_order": "antiferromagnetic"}, "notes_on_the_results": {"notes": ["Within 1.5 eV of the Fermi level the density of states, per eV and atom and averaged over about 0.1 eV, is highest (1.49) at +1.15 eV. Within 1.5 eV of the Fermi level it is lowest (0.40) at −0.15 eV."]}, "run_times": {"this_property": ["Our DFT code, r²SCAN single point with density of states (12 atoms, 180 k-points, 1,088-point k-mesh for the density of states, spin-polarised): 97 s on 16 vCPUs (AMD EPYC)."]}}